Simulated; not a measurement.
{"material": "monolayer SnS₂ on Al(110)", "family": "contacts to monolayer semiconductors", "design": {"channel": "SnS2", "contact": "Al", "face": "(110)"}, "system": "monolayer SnS₂ on Al(110)", "channel": "SnS₂", "contact": "Al", "contact_structure": "fcc", "contact_face": "(110)", "method": "One unstrained sheet on a slab of the contact, relaxed in r²SCAN+rVV10 by our DFT code, with 0.1 eV of Gaussian smearing, from a structure that the learned potential PET-MAD had chosen and relaxed. The free sheet's HSE06 band edges, with spin–orbit shifts from r²SCAN in VASP, are placed by the electrostatic potential at the sheet's innermost atoms. The values are the cells' weighted mean.", "check_against_measurements": {"summary": "Against published spectra of 18 monolayers on clean conductors (such as those of Bruix et al.), hole barriers were 0.20 eV off (root mean square, and 0.64 at worst), and the change from one channel to another 0.13 eV off, while three monolayer transistors' electron barriers (Xing et al. and Liu et al.) were 0.16 to 0.63 eV under the calculated ones. The change from one contact to another is much less sure: in those spectra it was 0.23 eV off, no better than predicting no change (0.20), and in devices, mostly of thicker flakes that were calculated as one sheet, it was 0.34 eV off against 0.42, a gain that rests on one laboratory's series, with only 5 of 14 large calculated changes measured at half their size or more. One more measured contact gave no result, as its relaxation didn't settle. A later comparison, with one spectrum each of MoSSe, WSSe, PtTe₂, phosphorene, arsenene and PbI₂ (such as that of Sakano et al.), was worse: their hole barriers were 0.38 eV off (0.73 for phosphorene), and a change of channel 0.41 eV, against 0.73 for predicting none. Beyond those, only the dichalcogenides of Mo and W, PtSe₂, InSe and GaSe were compared. The other properties, the metallic compounds and most of the other contacts weren't.", "properties": {"electron barrier": {"bar": "missed, with an error of 0.23 eV in a change of contact in spectra, against 0.20 for predicting no change, though it met the bar in devices and, over all the spectra, for a change of channel", "least_change_taken_as_resolved": "0.45 eV"}, "hole barrier": {"bar": "missed, with an error of 0.23 eV in a change of contact in spectra, against 0.20 for predicting no change, though it met the bar in devices and, over all the spectra, for a change of channel", "least_change_taken_as_resolved": "0.45 eV"}}, "failed": {"a barrier's change between two contacts, against spectra": "an error in a change of 0.23 eV, against a bar of 0.40 and 0.20 for predicting no change, though it beat that against devices"}}, "limits": "This is an ideal, clean and static contact to an undoped sheet, unlike a metal that is evaporated straight onto one. The free sheet's edges are moved rigidly, which leaves out the contact's screening of the gap and the mixing of their states. Barriers read from transistors can be far lower. Only pure Fe, Co and Ni have spin, and no charge density wave is looked for, though a contact's free top layer can relax into one. The sheet can shift one thin slab's work function by up to about 0.3 eV.", "caution": "Some of these results are doubtful; see the notes after them.", "definitions": "The electron barrier is the sheet's conduction edge less the Fermi level, and the hole barrier the Fermi level less its valence edge. The spacing is between the two facing planes of atoms. The work of separation parts the two without letting either relax.", "free_sheet": {"structure": "1T", "lattice_A": [3.655, 3.655], "ionisation_energy_eV": 7.399, "electron_affinity_eV": 4.935}, "values": {"electron_barrier_eV": 1.244, "hole_barrier_eV": 1.22, "work_function_of_slab_underside_eV": 4.143, "vacuum_level_change_on_adding_sheet_eV": 2.08, "rigid_work_of_separation_J_per_m2": 7.406, "spacing_between_outer_planes_A": 1.168}, "cells": [{"contact_thickness": "6 planes", "contact_strains": [0.0422, -0.0131], "area_A2": 92.56, "weight": 0.5, "values": {"electron_barrier_eV": 1.265, "hole_barrier_eV": 1.198, "work_function_of_slab_underside_eV": 4.132, "vacuum_level_change_on_adding_sheet_eV": 2.112, "rigid_work_of_separation_J_per_m2": 7.487, "spacing_between_outer_planes_A": 1.16}, "largest_force_eV_per_A": 0.025, "structure_from_learned_potential": {"cell_A": [[-1.828, 9.496, 0.0], [-9.138, -3.165, 0.0], [0.0, 0.0, 28.09]], "symbols": ["Sn", "S", "S", "Sn", "S", "S", "Sn", "S", "S", "Sn", "S", "S", "Sn", "S", "S", "Sn", "S", "S", "Sn", "S", "S", "Sn", "S", "S", "Al", "Al", "Al", "Al", "Al", "Al", "Al", "Al", "Al", "Al", "Al", "Al", "Al", "Al", "Al", "Al", "Al", "Al", "Al", "Al", "Al", "Al", "Al", "Al", "Al", "Al", "Al", "Al", "Al", "Al", "Al", "Al", "Al", "Al", "Al", "Al", "Al", "Al", "Al", "Al", "Al", "Al", "Al", "Al", "Al", "Al", "Al", "Al"], "positions_A": [[-14.343, 4.332, 19.498], [-14.412, 6.456, 20.943], [-12.342, 5.564, 14.784], [-16.169, 7.56, 19.44], [-16.252, 9.6, 20.999], [-14.391, 8.647, 14.933], [-10.899, 4.314, 19.434], [-10.736, 6.478, 20.805], [-9.163, 5.058, 16.454], [-12.622, 7.53, 19.428], [-12.545, 9.623, 20.916], [-10.627, 8.453, 15.897], [-14.43, 10.72, 19.589], [-14.436, 12.792, 21.09], [-12.905, 11.52, 14.898], [-7.008, 4.33, 19.397], [-7.141, 6.46, 20.818], [-5.617, 5.569, 15.693], [-8.924, 7.51, 19.282], [-8.953, 9.648, 20.733], [-6.712, 8.662, 15.957], [-10.825, 10.666, 19.298], [-10.766, 12.797, 20.736], [-8.829, 11.666, 16.045], [-4.616, -2.169, 14.199], [-8.621, -0.499, 13.775], [0.78, 0.118, 15.061], [-5.303, 1.055, 14.946], [-7.653, 2.047, 13.816], [-4.056, 4.456, 14.464], [-7.457, 4.303, 15.285], [-2.179, 7.064, 13.696], [-4.777, 6.048, 12.399], [-6.892, -2.482, 12.672], [-8.84, 4.265, 12.87], [-2.256, -0.602, 12.565], [-6.164, 0.253, 12.476], [-2.12, 2.143, 12.893], [-5.527, 3.237, 12.413], [-0.982, 4.676, 12.691], [-3.198, 3.957, 11.094], [-7.082, 5.144, 11.094], [-7.767, 2.374, 11.094], [-2.513, 6.727, 11.094], [-4.569, -1.583, 11.094], [0.0, 0.0, 11.094], [-3.884, 1.187, 11.094], [-8.453, -0.396, 11.094], [-1.599, 1.978, 9.751], [-5.483, 3.166, 9.751], [-6.168, 0.396, 9.751], [-0.914, 4.748, 9.751], [-4.798, 5.935, 9.751], [-9.366, 4.353, 9.751], [-2.284, -0.791, 9.751], [-6.854, -2.374, 9.751], [0.0, 0.0, 8.282], [-3.884, 1.187, 8.282], [-4.569, -1.583, 8.282], [-8.453, -0.396, 8.282], [-3.198, 3.957, 8.282], [-7.767, 2.374, 8.282], [-2.513, 6.727, 8.282], [-7.082, 5.144, 8.282], [-9.366, 4.353, 7.0], [-2.284, -0.791, 7.0], [-4.798, 5.935, 7.0], [-6.854, -2.374, 7.0], [-1.599, 1.978, 7.0], [-6.168, 0.396, 7.0], [-0.914, 4.748, 7.0], [-5.483, 3.166, 7.0]]}, "structure_after_dft": {"cell_A": [[-1.828, 9.496, 0.0], [-9.138, -3.165, 0.0], [0.0, 0.0, 28.09]], "symbols": ["Sn", "S", "S", "Sn", "S", "S", "Sn", "S", "S", "Sn", "S", "S", "Sn", "S", "S", "Sn", "S", "S", "Sn", "S", "S", "Sn", "S", "S", "Al", "Al", "Al", "Al", "Al", "Al", "Al", "Al", "Al", "Al", "Al", "Al", "Al", "Al", "Al", "Al", "Al", "Al", "Al", "Al", "Al", "Al", "Al", "Al", "Al", "Al", "Al", "Al", "Al", "Al", "Al", "Al", "Al", "Al", "Al", "Al", "Al", "Al", "Al", "Al", "Al", "Al", "Al", "Al", "Al", "Al", "Al", "Al"], "positions_A": [[-14.422, 4.256, 19.303], [-14.441, 6.404, 20.707], [-12.354, 5.501, 14.861], [-16.253, 7.513, 19.276], [-16.283, 9.558, 20.828], [-14.318, 8.58, 14.925], [-10.918, 4.203, 19.183], [-10.814, 6.409, 20.486], [-9.114, 5.028, 16.317], [-12.709, 7.442, 19.09], [-12.618, 9.528, 20.602], [-10.653, 8.418, 15.948], [-14.519, 10.643, 19.301], [-14.464, 12.703, 20.834], [-12.798, 11.476, 15.05], [-7.095, 4.288, 19.296], [-7.194, 6.422, 20.706], [-5.473, 5.547, 15.759], [-8.92, 7.472, 19.091], [-9.017, 9.58, 20.588], [-6.719, 8.64, 16.071], [-10.84, 10.639, 19.108], [-10.845, 12.732, 20.619], [-8.786, 11.68, 16.078], [-4.572, -2.162, 14.319], [-8.477, -0.492, 13.871], [0.758, 0.118, 15.013], [-5.259, 1.032, 15.03], [-7.648, 2.071, 13.875], [-3.913, 4.405, 14.53], [-7.307, 4.326, 15.276], [-2.314, 6.928, 13.815], [-4.771, 6.006, 12.496], [-6.839, -2.481, 12.721], [-8.992, 4.266, 12.822], [-2.288, -0.647, 12.661], [-6.116, 0.269, 12.57], [-1.964, 2.068, 12.848], [-5.539, 3.224, 12.527], [-0.945, 4.641, 12.777], [-3.198, 3.957, 11.191], [-7.082, 5.144, 11.191], [-7.767, 2.374, 11.191], [-2.513, 6.727, 11.191], [-4.569, -1.583, 11.191], [0.0, 0.0, 11.191], [-3.884, 1.187, 11.191], [-8.453, -0.396, 11.191], [-1.599, 1.978, 9.829], [-5.483, 3.166, 9.829], [-6.168, 0.396, 9.829], [-0.914, 4.748, 9.829], [-4.798, 5.935, 9.829], [-9.366, 4.353, 9.829], [-2.284, -0.791, 9.829], [-6.854, -2.374, 9.829], [0.0, 0.0, 8.36], [-3.884, 1.187, 8.36], [-4.569, -1.583, 8.36], [-8.453, -0.396, 8.36], [-3.198, 3.957, 8.36], [-7.767, 2.374, 8.36], [-2.513, 6.727, 8.36], [-7.082, 5.144, 8.36], [-9.366, 4.353, 7.075], [-2.284, -0.791, 7.075], [-4.798, 5.935, 7.075], [-6.854, -2.374, 7.075], [-1.599, 1.978, 7.075], [-6.168, 0.396, 7.075], [-0.914, 4.748, 7.075], [-5.483, 3.166, 7.075]]}}, {"contact_thickness": "7 planes", "contact_strains": [0.0422, -0.0131], "area_A2": 92.56, "weight": 0.5, "values": {"electron_barrier_eV": 1.222, "hole_barrier_eV": 1.241, "work_function_of_slab_underside_eV": 4.154, "vacuum_level_change_on_adding_sheet_eV": 2.048, "rigid_work_of_separation_J_per_m2": 7.326, "spacing_between_outer_planes_A": 1.175}, "largest_force_eV_per_A": 0.019, "structure_from_learned_potential": {"cell_A": [[-1.828, 9.496, 0.0], [-9.138, -3.165, 0.0], [0.0, 0.0, 29.406]], "symbols": ["Sn", "S", "S", "Sn", "S", "S", "Sn", "S", "S", "Sn", "S", "S", "Sn", "S", "S", "Sn", "S", "S", "Sn", "S", "S", "Sn", "S", "S", "Al", "Al", "Al", "Al", "Al", "Al", "Al", "Al", "Al", "Al", "Al", "Al", "Al", "Al", "Al", "Al", "Al", "Al", "Al", "Al", "Al", "Al", "Al", "Al", "Al", "Al", "Al", "Al", "Al", "Al", "Al", "Al", "Al", "Al", "Al", "Al", "Al", "Al", "Al", "Al", "Al", "Al", "Al", "Al", "Al", "Al", "Al", "Al", "Al", "Al", "Al", "Al", "Al", "Al", "Al", "Al"], "positions_A": [[-14.272, 4.517, 20.833], [-14.31, 6.644, 22.271], [-12.242, 5.594, 16.252], [-16.129, 7.753, 20.854], [-16.176, 9.795, 22.406], [-14.127, 8.503, 16.309], [-10.799, 4.428, 20.653], [-10.669, 6.641, 21.948], [-8.85, 5.319, 17.783], [-12.603, 7.731, 20.662], [-12.468, 9.782, 22.216], [-10.599, 8.535, 17.34], [-14.382, 10.879, 20.924], [-14.323, 12.985, 22.377], [-12.749, 11.497, 16.314], [-6.906, 4.508, 20.766], [-7.063, 6.647, 22.17], [-5.388, 5.72, 16.319], [-8.781, 7.744, 20.586], [-8.883, 9.804, 22.16], [-6.739, 8.731, 17.374], [-10.702, 10.828, 20.664], [-10.696, 12.985, 22.061], [-8.623, 11.935, 17.381], [-4.639, -1.646, 15.362], [-8.492, -0.406, 15.239], [0.837, 0.222, 16.451], [-5.174, 1.156, 16.342], [-7.607, 2.134, 15.23], [-3.703, 4.209, 15.553], [-7.334, 4.497, 16.417], [-2.206, 7.039, 15.164], [-4.844, 6.016, 13.863], [-6.918, -2.419, 14.02], [-8.984, 4.292, 14.144], [-2.269, -0.669, 14.012], [-6.134, 0.343, 13.878], [-1.848, 2.062, 14.112], [-5.516, 3.164, 13.756], [-0.924, 4.714, 14.05], [-3.198, 3.957, 12.553], [-7.082, 5.144, 12.553], [-7.767, 2.374, 12.553], [-2.513, 6.727, 12.553], [-4.569, -1.583, 12.553], [0.0, 0.0, 12.553], [-3.884, 1.187, 12.553], [-8.453, -0.396, 12.553], [-1.599, 1.978, 11.111], [-5.483, 3.166, 11.111], [-6.168, 0.396, 11.111], [-0.914, 4.748, 11.111], [-4.798, 5.935, 11.111], [-9.366, 4.353, 11.111], [-2.284, -0.791, 11.111], [-6.854, -2.374, 11.111], [0.0, 0.0, 9.761], [-3.884, 1.187, 9.761], [-4.569, -1.583, 9.761], [-8.453, -0.396, 9.761], [-3.198, 3.957, 9.761], [-7.767, 2.374, 9.761], [-2.513, 6.727, 9.761], [-7.082, 5.144, 9.761], [-9.366, 4.353, 8.279], [-2.284, -0.791, 8.279], [-4.798, 5.935, 8.279], [-6.854, -2.374, 8.279], [-1.599, 1.978, 8.279], [-6.168, 0.396, 8.279], [-0.914, 4.748, 8.279], [-5.483, 3.166, 8.279], [-7.767, 2.374, 7.0], [-2.513, 6.727, 7.0], [-3.198, 3.957, 7.0], [-7.082, 5.144, 7.0], [0.0, 0.0, 7.0], [-4.569, -1.583, 7.0], [-8.453, -0.396, 7.0], [-3.884, 1.187, 7.0]]}, "structure_after_dft": {"cell_A": [[-1.828, 9.496, 0.0], [-9.138, -3.165, 0.0], [0.0, 0.0, 29.406]], "symbols": ["Sn", "S", "S", "Sn", "S", "S", "Sn", "S", "S", "Sn", "S", "S", "Sn", "S", "S", "Sn", "S", "S", "Sn", "S", "S", "Sn", "S", "S", "Al", "Al", "Al", "Al", "Al", "Al", "Al", "Al", "Al", "Al", "Al", "Al", "Al", "Al", "Al", "Al", "Al", "Al", "Al", "Al", "Al", "Al", "Al", "Al", "Al", "Al", "Al", "Al", "Al", "Al", "Al", "Al", "Al", "Al", "Al", "Al", "Al", "Al", "Al", "Al", "Al", "Al", "Al", "Al", "Al", "Al", "Al", "Al", "Al", "Al", "Al", "Al", "Al", "Al", "Al", "Al"], "positions_A": [[-14.322, 4.448, 20.533], [-14.375, 6.563, 21.988], [-12.354, 5.524, 16.328], [-16.177, 7.694, 20.567], [-16.21, 9.742, 22.104], [-14.175, 8.559, 16.37], [-10.88, 4.366, 20.365], [-10.743, 6.584, 21.649], [-8.932, 5.299, 17.793], [-12.69, 7.629, 20.332], [-12.55, 9.711, 21.849], [-10.723, 8.482, 17.359], [-14.457, 10.829, 20.562], [-14.389, 12.888, 22.088], [-12.672, 11.535, 16.477], [-6.979, 4.461, 20.504], [-7.13, 6.605, 21.881], [-5.379, 5.686, 16.601], [-8.854, 7.694, 20.293], [-8.963, 9.77, 21.845], [-6.792, 8.726, 17.425], [-10.777, 10.8, 20.332], [-10.772, 12.933, 21.78], [-8.686, 11.907, 17.434], [-4.658, -1.795, 15.495], [-8.402, -0.433, 15.317], [0.747, 0.175, 16.434], [-5.209, 1.16, 16.395], [-7.655, 2.146, 15.292], [-3.648, 4.32, 15.695], [-7.334, 4.501, 16.499], [-2.292, 6.977, 15.258], [-4.801, 5.98, 13.953], [-6.91, -2.439, 14.1], [-9.062, 4.326, 14.18], [-2.314, -0.676, 14.092], [-6.111, 0.336, 13.966], [-1.874, 2.057, 14.225], [-5.526, 3.16, 13.874], [-0.94, 4.689, 14.153], [-3.198, 3.957, 12.623], [-7.082, 5.144, 12.623], [-7.767, 2.374, 12.623], [-2.513, 6.727, 12.623], [-4.569, -1.583, 12.623], [0.0, 0.0, 12.623], [-3.884, 1.187, 12.623], [-8.453, -0.396, 12.623], [-1.599, 1.978, 11.192], [-5.483, 3.166, 11.192], [-6.168, 0.396, 11.192], [-0.914, 4.748, 11.192], [-4.798, 5.935, 11.192], [-9.366, 4.353, 11.192], [-2.284, -0.791, 11.192], [-6.854, -2.374, 11.192], [0.0, 0.0, 9.828], [-3.884, 1.187, 9.828], [-4.569, -1.583, 9.828], [-8.453, -0.396, 9.828], [-3.198, 3.957, 9.828], [-7.767, 2.374, 9.828], [-2.513, 6.727, 9.828], [-7.082, 5.144, 9.828], [-9.366, 4.353, 8.356], [-2.284, -0.791, 8.356], [-4.798, 5.935, 8.356], [-6.854, -2.374, 8.356], [-1.599, 1.978, 8.356], [-6.168, 0.396, 8.356], [-0.914, 4.748, 8.356], [-5.483, 3.166, 8.356], [-7.767, 2.374, 7.067], [-2.513, 6.727, 7.067], [-3.198, 3.957, 7.067], [-7.082, 5.144, 7.067], [0.0, 0.0, 7.067], [-4.569, -1.583, 7.067], [-8.453, -0.396, 7.067], [-3.884, 1.187, 7.067]]}}], "notes_on_the_results": {"notes": ["in the first cell, the contact's top atoms have rearranged, by up to 1.34 Å over the learned potential's relaxation and DFT's, while the slab's underside was held flat, so the barriers and the step in the vacuum level include any change that this makes in the contact", "in the first cell, the atoms of the sheet's lowest plane lie from 0.39 to 1.85 Å over the contact's top plane, and the barriers are means over places that differ by up to 0.07 eV", "in the second cell, the contact's top atoms have rearranged, by up to 1.34 Å over the learned potential's relaxation and DFT's, while the slab's underside was held flat, so the barriers and the step in the vacuum level include any change that this makes in the contact", "in the second cell, the atoms of the sheet's lowest plane lie from 0.53 to 2.00 Å over the contact's top plane, and the barriers are means over places that differ by up to 0.13 eV", "a bond in the sheet has changed by over 10%, so the barriers only say where the free sheet's edges would lie"]}, "run_times": ["starting structure from the learned potential PET-MAD, 2 runs (72 to 80 atoms): 90 to 105 s each on 16 vCPUs (AMD EPYC).", "r²SCAN+rVV10 relaxation in our DFT code, 2 runs (72 to 80 atoms): 246 to 442 s each on 16 vCPUs (AMD EPYC, Intel Xeon).", "r²SCAN+rVV10 single point in our DFT code, 2 runs (72 to 80 atoms): 44 to 79 s each on 60 vCPUs (AMD EPYC).", "r²SCAN+rVV10 single points on the whole and its two parts in our DFT code, 2 runs (72 to 80 atoms): 145 to 147 s each on 16 vCPUs (AMD EPYC)."]}